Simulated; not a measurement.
{"material": "amorphous Si₀.₈Hf₀.₂O₁.₂₂N₀.₅₂ on GaN", "family": "amorphous insulators on GaN and silicon carbide", "design": {"channel": "GaN", "host": "Si", "guest": "Hf", "share": 0.2, "nitrogen": 0.3}, "what": "one cell of amorphous Si₀.₈Hf₀.₂O₁.₂₂N₀.₅₂", "formula": "Hf8N22O51Si34", "method": "Quenched from the melt with the learned potential PET-MAD, which also gave the vibrations, and relaxed with its cell in r²SCAN (our DFT code). The gap with vibrations is from one snapshot, so its difference from the gap at rest is noisy. A gap is at Γ. It passes over one filled level for every 20 anions, and up to as many empty ones that are spread over fewer than ten atoms. The optical permittivity is from r²SCAN in VASP.", "check_against_measurements": {"summary": "Barriers for holes were compared with 18 photoemission values from three groups, mostly of simple oxides on GaN. A change of insulator within one group's values was 0.63 eV off, against 1.03 eV for predicting no change, but among the metal oxides alone it was hardly better than predicting no change. Barriers for electrons failed the same check (1.6 eV off, no better than no change), and oxynitrides, the interface's own dipole and the other properties are unchecked.", "properties": {"barrier for holes": {"bar": "missed, with an error in a change of 0.63 eV, where 0.5 was allowed and predicting no change gives 1.03", "least_change_taken_as_resolved": "0.65 eV"}}, "failed": {"barrier for electrons": "an error in a change of 1.63 eV, against a bar of 0.50 and 1.60 for predicting no change"}}, "known_limit": "Against 12 measured cases on GaN and SiC, ten of this method's conduction edges were within about 0.8 eV, as often high as low. MgO's was about 3 eV too low, and that of an oxide of Al and Ti 1.5 eV too high. So a change in the barrier for electrons between insulators was no better than predicting none.", "caveats": ["By our own rule, a cell is partly crystallised if its cations' strongest Bragg peak is over half a perfect crystal's. Glassy ones have 0.15 to 0.4 of it, and some lie between.", "The hybrid's gaps of these glasses can miss those of real films by about 2 eV either way. Silica's is 9.9 eV against a measured 8.9 (Afanas'ev and Stesmans, 2000), and MgO's barriers on GaN are 2.3 eV for holes and 0.1 for electrons, against a measured 1.2 and 2.8 (Supardan and colleagues, 2019)."], "quench_ps": 13.8, "partly_crystallised": false, "density_g_cm3": 3.656, "optical_permittivity_zz": 3.001, "gap_ev": {"r2scan": 4.022, "hse06": 4.664, "dielectric_dependent_pbe0": 6.156, "dielectric_dependent_pbe0_with_vibrations": 6.248}, "cations": {"Hf": {"anions_around": 5.375, "median_bond_angstrom": 2.074}, "Si": {"anions_around": 3.971, "median_bond_angstrom": 1.651}}, "largest_force_left_ev_angstrom": 0.024, "structure_from_learned_potential": {"lattice_angstrom": [[11.685, 0.0, 0.0], [0.0, 11.685, 0.0], [0.0, 0.0, 11.685]], "sites_fractional": [["N", 0.0646, 0.9788, 0.7784], ["Hf", 0.3258, 0.1208, 0.6744], ["N", 0.9778, 0.0281, 0.3999], ["N", 0.7206, 0.7364, 0.9034], ["Si", 0.0851, 0.9587, 0.9211], ["O", 0.2061, 0.8886, 0.9438], ["Si", 0.2502, 0.9147, 0.2552], ["Si", 0.8808, 0.8033, 0.5832], ["Si", 0.3694, 0.5137, 0.5969], ["O", 0.2704, 0.428, 0.5413], ["O", 0.3869, 0.8342, 0.6392], ["Si", 0.567, 0.269, 0.9677], ["O", 0.1539, 0.2123, 0.4854], ["Si", 0.8511, 0.0378, 0.4883], ["O", 0.1402, 0.2253, 0.1523], ["O", 0.1768, 0.7791, 0.7088], ["Si", 0.5025, 0.6869, 0.4391], ["Si", 0.4803, 0.2656, 0.3664], ["N", 0.589, 0.311, 0.4499], ["Si", 0.9002, 0.545, 0.0986], ["N", 0.9573, 0.289, 0.3961], ["N", 0.2766, 0.2773, 0.7437], ["O", 0.3824, 0.9624, 0.3013], ["O", 0.8041, 0.044, 0.8279], ["O", 0.8922, 0.6566, 0.1815], ["Si", 0.017, 0.1684, 0.4552], ["O", 0.6127, 0.7565, 0.4967], ["N", 0.8041, 0.4129, 0.5436], ["Si", 0.8942, 0.7613, 0.2681], ["N", 0.933, 0.1301, 0.5778], ["O", 0.0348, 0.381, 0.6089], ["Si", 0.0476, 0.892, 0.4206], ["N", 0.11, 0.413, 0.9307], ["O", 0.7195, 0.5946, 0.6941], ["O", 0.4859, 0.1546, 0.9985], ["O", 0.3828, 0.5397, 0.2861], ["O", 0.5576, 0.0031, 0.1535], ["Si", 0.6888, 0.4178, 0.1544], ["Si", 0.5209, 0.026, 0.0224], ["N", 0.0787, 0.561, 0.7677], ["O", 0.5851, 0.502, 0.1932], ["Si", 0.6928, 0.8406, 0.4183], ["Si", 0.755, 0.6982, 0.777], ["N", 0.2963, 0.6143, 0.674], ["Hf", 0.1217, 0.3788, 0.0954], ["Hf", 0.3391, 0.91, 0.4903], ["Si", 0.917, 0.4029, 0.3004], ["O", 0.6552, 0.2162, 0.8656], ["O", 0.7644, 0.7825, 0.3148], ["O", 0.6186, 0.9958, 0.9185], ["N", 0.9939, 0.7557, 0.3748], ["Hf", 0.788, 0.8913, 0.9285], ["O", 0.3672, 0.2492, 0.4525], ["O", 0.9608, 0.5844, 0.9792], ["Si", 0.9147, 0.9576, 0.1076], ["Hf", 0.1172, 0.3633, 0.7619], ["O", 0.8377, 0.7976, 0.7195], ["O", 0.1032, 0.6337, 0.5409], ["O", 0.7323, 0.1069, 0.4679], ["O", 0.4345, 0.0493, 0.5445], ["Hf", 0.9463, 0.1063, 0.7454], ["Si", 0.9896, 0.6333, 0.4578], ["O", 0.1784, 0.6315, 0.9799], ["Si", 0.3368, 0.9146, 0.8914], ["Si", 0.3305, 0.7468, 0.7253], ["N", 0.6362, 0.3118, 0.0793], ["N", 0.9627, 0.907, 0.977], ["N", 0.9688, 0.5012, 0.4043], ["O", 0.4444, 0.4395, 0.6859], ["O", 0.6685, 0.5417, 0.4631], ["O", 0.0085, 0.2422, 0.8018], ["Si", 0.9457, 0.3923, 0.5067], ["O", 0.7741, 0.4978, 0.0759], ["Si", 0.3285, 0.42, 0.2477], ["Si", 0.1153, 0.9047, 0.667], ["N", 0.1887, 0.9034, 0.3867], ["O", 0.97, 0.0797, 0.1414], ["O", 0.2153, 0.9846, 0.6078], ["O", 0.5206, 0.1323, 0.3425], ["O", 0.6008, 0.9317, 0.3647], ["Si", 0.5167, 0.0055, 0.2841], ["N", 0.8701, 0.6613, 0.5432], ["Si", 0.6699, 0.0901, 0.8194], ["Hf", 0.3055, 0.7231, 0.0314], ["O", 0.7778, 0.9484, 0.0861], ["Si", 0.0814, 0.5552, 0.9125], ["N", 0.9751, 0.4394, 0.1712], ["Si", 0.701, 0.4044, 0.4271], ["O", 0.19, 0.0136, 0.181], ["O", 0.2644, 0.8053, 0.1739], ["N", 0.7662, 0.3981, 0.291], ["O", 0.4572, 0.5758, 0.5109], ["Si", 0.49, 0.5957, 0.2134], ["O", 0.3912, 0.7669, 0.4293], ["O", 0.9484, 0.8729, 0.2086], ["Si", 0.7667, 0.557, 0.5634], ["O", 0.543, 0.6827, 0.3061], ["O", 0.6421, 0.069, 0.688], ["O", 0.1169, 0.0825, 0.978], ["N", 0.3668, 0.7756, 0.8604], ["Si", 0.4177, 0.3242, 0.7581], ["O", 0.4292, 0.3235, 0.2537], ["N", 0.7973, 0.8991, 0.5086], ["Hf", 0.5855, 0.1454, 0.5458], ["O", 0.2755, 0.4378, 0.1242], ["O", 0.3448, 0.0208, 0.8062], ["Si", 0.1055, 0.1006, 0.1158], ["O", 0.475, 0.3393, 0.8834], ["O", 0.2241, 0.376, 0.3318], ["N", 0.0162, 0.8647, 0.5701], ["Si", 0.2453, 0.3181, 0.4564], ["O", 0.4394, 0.6494, 0.0968], ["O", 0.4769, 0.2166, 0.6829], ["Si", 0.1497, 0.6337, 0.6703], ["O", 0.4135, 0.939, 0.0053]]}, "structure_after_r2scan": {"lattice_angstrom": [[11.497, -0.29, 0.043], [-0.29, 11.747, -0.012], [0.043, -0.012, 11.801]], "sites_fractional": [["N", 0.0651, 0.9794, 0.7745], ["Hf", 0.3271, 0.1226, 0.6738], ["N", 0.9759, 0.0296, 0.4003], ["N", 0.7025, 0.7358, 0.8969], ["Si", 0.0812, 0.956, 0.9161], ["O", 0.1987, 0.8837, 0.9343], ["Si", 0.249, 0.9141, 0.2536], ["Si", 0.8762, 0.8026, 0.5811], ["Si", 0.3687, 0.5167, 0.6005], ["O", 0.2696, 0.4253, 0.5462], ["O", 0.3933, 0.8414, 0.6351], ["Si", 0.5617, 0.2718, 0.9719], ["O", 0.1502, 0.2133, 0.4892], ["Si", 0.8476, 0.0343, 0.4879], ["O", 0.139, 0.2221, 0.1475], ["O", 0.1777, 0.7821, 0.707], ["Si", 0.4919, 0.689, 0.4359], ["Si", 0.4809, 0.2607, 0.3681], ["N", 0.5908, 0.308, 0.4522], ["Si", 0.9103, 0.5401, 0.1044], ["N", 0.9553, 0.291, 0.4007], ["N", 0.2759, 0.2751, 0.7436], ["O", 0.3857, 0.9569, 0.2999], ["O", 0.8024, 0.0464, 0.8366], ["O", 0.8907, 0.6444, 0.1917], ["Si", 0.0128, 0.1703, 0.4562], ["O", 0.6048, 0.7587, 0.4941], ["N", 0.8014, 0.4138, 0.5446], ["Si", 0.895, 0.7556, 0.2687], ["N", 0.9299, 0.1264, 0.5786], ["O", 0.0328, 0.3832, 0.6121], ["Si", 0.0456, 0.8964, 0.4212], ["N", 0.1127, 0.4113, 0.9291], ["O", 0.7082, 0.5933, 0.69], ["O", 0.4754, 0.1545, 0.9967], ["O", 0.3884, 0.5379, 0.2804], ["O", 0.5566, 0.0087, 0.1497], ["Si", 0.6894, 0.4195, 0.1564], ["Si", 0.5125, 0.0296, 0.0231], ["N", 0.0805, 0.5612, 0.7722], ["O", 0.5987, 0.5169, 0.191], ["Si", 0.6898, 0.839, 0.4126], ["Si", 0.7406, 0.6985, 0.7724], ["N", 0.2979, 0.6197, 0.6721], ["Hf", 0.1247, 0.374, 0.0919], ["Hf", 0.3419, 0.9113, 0.4872], ["Si", 0.9209, 0.4038, 0.3036], ["O", 0.658, 0.2196, 0.8782], ["O", 0.7641, 0.7804, 0.3129], ["O", 0.6107, 0.9993, 0.9211], ["N", 0.9929, 0.7573, 0.3759], ["Hf", 0.7739, 0.8901, 0.9299], ["O", 0.3653, 0.2467, 0.4544], ["O", 0.9764, 0.5864, 0.9902], ["Si", 0.9121, 0.9454, 0.1046], ["Hf", 0.1188, 0.3641, 0.7614], ["O", 0.8282, 0.798, 0.7147], ["O", 0.102, 0.638, 0.5447], ["O", 0.7298, 0.1012, 0.4683], ["O", 0.4409, 0.0534, 0.5448], ["Hf", 0.9448, 0.1012, 0.7436], ["Si", 0.9901, 0.6362, 0.4594], ["O", 0.1977, 0.626, 0.9788], ["Si", 0.3326, 0.9171, 0.8868], ["Si", 0.3361, 0.753, 0.7221], ["N", 0.6223, 0.3149, 0.0878], ["N", 0.9535, 0.904, 0.9707], ["N", 0.973, 0.5027, 0.4074], ["O", 0.4435, 0.4472, 0.6908], ["O", 0.6694, 0.5399, 0.4596], ["O", 0.0104, 0.2373, 0.8001], ["Si", 0.9456, 0.3948, 0.5096], ["O", 0.7852, 0.4853, 0.0724], ["Si", 0.3337, 0.4147, 0.2476], ["Si", 0.1158, 0.9045, 0.6658], ["N", 0.1886, 0.9086, 0.3856], ["O", 0.9702, 0.0682, 0.1397], ["O", 0.22, 0.9841, 0.6046], ["O", 0.5205, 0.1321, 0.3376], ["O", 0.6049, 0.9313, 0.3557], ["Si", 0.521, 0.0066, 0.2811], ["N", 0.8689, 0.6608, 0.5442], ["Si", 0.6706, 0.0964, 0.8275], ["Hf", 0.3175, 0.7318, 0.0314], ["O", 0.7717, 0.9317, 0.0904], ["Si", 0.0911, 0.5535, 0.915], ["N", 0.9852, 0.438, 0.176], ["Si", 0.702, 0.4055, 0.4258], ["O", 0.1953, 0.0143, 0.1797], ["O", 0.2607, 0.8056, 0.1721], ["N", 0.7675, 0.3994, 0.2908], ["O", 0.4547, 0.5745, 0.507], ["Si", 0.4973, 0.6009, 0.2101], ["O", 0.3786, 0.7627, 0.4306], ["O", 0.9541, 0.8614, 0.1998], ["Si", 0.7626, 0.5549, 0.5641], ["O", 0.5394, 0.6912, 0.3058], ["O", 0.6469, 0.0819, 0.6956], ["O", 0.1207, 0.0768, 0.9774], ["N", 0.3716, 0.7837, 0.8558], ["Si", 0.4189, 0.3284, 0.7594], ["O", 0.4341, 0.3231, 0.2587], ["N", 0.7941, 0.8951, 0.5065], ["Hf", 0.591, 0.1518, 0.5522], ["O", 0.284, 0.4263, 0.1233], ["O", 0.3461, 0.0255, 0.8061], ["Si", 0.1083, 0.0944, 0.1139], ["O", 0.4772, 0.3412, 0.8836], ["O", 0.2281, 0.3736, 0.3351], ["N", 0.0147, 0.8669, 0.5687], ["Si", 0.2468, 0.3178, 0.4587], ["O", 0.4484, 0.6583, 0.0968], ["O", 0.4799, 0.2249, 0.6841], ["Si", 0.1491, 0.6362, 0.6722], ["O", 0.4024, 0.9382, 0.0073]]}, "run_times": ["r²SCAN and HSE06 on the channel's crystal in our DFT code (4 atoms): 11 s on 16 vCPUs (Intel Xeon).", "melt, quench and vibrations of the glass with PET-MAD, 6 runs (115 atoms): 1,674 to 1,772 s each on 4 vCPUs (AMD EPYC).", "r²SCAN relaxation of the glass in our DFT code, 6 runs (115 atoms): 163 to 928 s each on 16 vCPUs (AMD EPYC, Intel Xeon).", "levels of the glass in our DFT code, once with HSE06 and twice with dielectric-dependent PBE0, 6 runs (115 atoms): 235 to 730 s each on 16 vCPUs (AMD EPYC, Intel Xeon).", "melt and quench of the insulator on the channel with PET-MAD, 10 runs (299 atoms): 1,340 to 2,861 s each on 16 vCPUs (AMD EPYC).", "r²SCAN relaxation of the stack in our DFT code, 10 runs (389 atoms): 364 to 1,131 s each on 16 vCPUs (AMD EPYC, Intel Xeon)."]}